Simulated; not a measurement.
{"formula": "SrAgAsO4", "space_group": "Cmcm", "property": "point defect", "of": {"defect": "La on Sr's site"}, "method": {"name": "DD-RSH-CAM supercell at one k-point, with the atoms held where r²SCAN left them after a search in PBEsol, and corrected for its size", "program": "VASP 6.6.1, with our DFT code for the band gap and the permittivities, and pydefect 0.10.1 for the correction", "known_error": "Seventeen donors' levels were 0.19 eV from measured ones on average, but the six deeper than 0.1 eV were 0.4 off and the worst 1.7."}, "notes": ["Charges from +1 to −1 were calculated, in a supercell of 84 atoms whose images lie 9.7 Å apart. There, at one mean-value k-point, away from Γ, VASP relaxed eleven defect structures with PBEsol, and then, with r²SCAN, the best at each charge that the defect held. A relaxation stops, often at its first step in the second functional, once it is predicted to gain under 4 meV more in the first or 8 meV in the second, and that gain is counted. One that runs out of steps may have up to 50 meV left. The size correction (after Kumagai and Oba) uses a static permittivity of 7.4 to 13.7 by axis.", "VASP then ran DD-RSH-CAM on three of the defect's structures and on the perfect cell, with the atoms held. Those are the states that were stable in r²SCAN or might become so, with any other spin that lay lowest in PBEsol but that neither of the two could hold, and the hybrid hasn't tested any other charge. The valence-band top is the perfect cell's highest level, moved by r²SCAN's step from its k-point to the true top, and the gap of 5.1 eV is DD-RSH-CAM's by our DFT code. DD-RSH-CAM's share of exact exchange falls from 100% at short range to 29% at long range, which is the inverse of the crystal's electronic permittivity, and is half way between at 0.3 Å.", "Only the nearest neighbours are listed, so longer bonds may be left out.", "The remaining notes are on the crystal's structure and ground state.", "r²SCAN puts Cu's and Ag's filled d levels too high, so such a compound's gap is typically 0.8 to 1.5 eV too narrow, and can close."], "caution": "Some of these results are doubtful; see the notes after them.", "structure": {"cell": {"a": 6.1, "b": 9.677, "c": 7.206}, "sites": [["Ag", "4c", 0, 0.3146, 0.25], ["Sr", "4a", 0, 0, 0], ["As", "4c", 0, 0.647, 0.25], ["O", "8f", 0, 0.2521, 0.5593], ["O", "8g", 0.2231, 0.541, 0.25]], "relaxed_in": "r²SCAN", "starting_structure": "a calculated one, made by putting other elements into a structure from the Materials Project or the Crystallography Open Database and relaxing it with the learned potential PET-OMat"}, "values": {"host_band_gap_eV": 5.07, "stable_charges": [1, 0], "transition_levels": [{"charges": "+1/0", "above_valence_band_eV": 5.01, "below_conduction_band_eV": 0.06, "kind": "shallow donor"}]}, "ground_state": {"method": "r²SCAN", "program": "our DFT code", "energy_above_hull_meV_per_atom": 37, "magnetic_order": "none"}, "notes_on_the_results": {"notes": ["As the Fermi level rises through the gap, the defect's charge goes from +1 to 0. (+1/0) is shallow: no deeper state of its electron was found, and a hydrogen-like model with a calculated band mass of 0.38 free-electron masses binds it by roughly 0.055 eV. No negative state was found to be stable in the gap (though the crossing (+1/−1) lies only 0.13 eV inside the conduction band).", "Counting from the valence-band top, the study from r²SCAN's energies, in HSE06's gap of 3.1 eV, has (+1/0) shallow, about 0.055 eV from the conduction-band bottom by a hydrogen-like model; (0/−1) at 3.09 eV. That puts (0/−1) 0.03 eV below HSE06's conduction-band bottom.", "At a charge of +1, it has 6 O at 2.42 Å, where Sr had 6 O at 2.49 Å.", "At a charge of −1, DD-RSH-CAM leaves a force of 1.2 eV/Å, net of any in the perfect cell, on an atom of a localised state that misses being stable by 0.32 eV, so that state might gain up to some tenths of an eV by relaxing.", "Where La has a partly filled d or f shell, its levels are less sure, since its structures and spins come from semilocal functionals, and a hybrid too can misplace such a shell. At a charge of −1 the extra electrons spread widely from each of the search's usual starting structures that settled in PBEsol, whose conduction band lies too low. So four distorted starting structures were relaxed again at a k-point where that band lies 0.55 eV higher. The lowest structure that kept those electrons localised was relaxed in r²SCAN at the usual k-point, and kept them there too.", "A shallow level's depth isn't the hybrid's own, since the model takes its mass and permittivity from the study in r²SCAN. In our tests on nine oxides of Zn, Cd or main-group metals, DD-RSH-CAM's gap was always wider than the measured one, by 0.7 eV on average. So this gap may be too wide, and levels may lie nearer one edge or both than is given."]}, "run_times": {"this_property": ["Our DFT code, r²SCAN DFPT permittivity and Born charges with their ground state (14 atoms, 72 k-points, further k-points of its own for the field's response): 13 s on 16 vCPUs (AMD EPYC).", "Our DFT code, RPA@r²SCAN dielectric matrix at one q-point with its ground state (14 atoms, 4 k-points, 887 empty bands, 150 eV screening cutoff): 36 s on 16 vCPUs (Intel Xeon).", "Our DFT code, DD-RSH-CAM single point (14 atoms, 48 k-points): 62 s on 16 vCPUs (Intel Xeon).", "Our DFT code, DD-RSH-CAM's screened stand-in single point with band energies (14 atoms, 48 k-points, bands at 3 k-points): 93 s on 16 vCPUs (Intel Xeon).", "Our DFT code, r²SCAN single point (14 atoms, 48 k-points): 7 s on 4 vCPUs (Intel Xeon).", "Our DFT code, HSE06 single point with band energies (14 atoms, 48 k-points, bands at 3 k-points): 52 s on 16 vCPUs (AMD EPYC).", "Our DFT code, r²SCAN single point with band energies (14 atoms, 90 k-points, bands at 4 k-points): 12 s on 4 vCPUs (Intel Xeon).", "Our DFT code, r²SCAN DFPT Γ-point phonons, permittivity and Born charges with their ground state (14 atoms, 72 k-points, further k-points of its own for the field's response): 6.0 min on 4 vCPUs (AMD EPYC 7R43).", "pydefect, finite-size charge corrections, 13 runs: 2 to 4 s each on 4 vCPUs, summing to 41 s.", "Its runs, timed or not, include those on the perfect crystal, and the semilocal search for the defect's structures."]}}